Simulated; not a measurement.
{"formula": "MgRu5Al6", "space_group": "Immm", "property": "relaxed structure and formation energy", "method": {"name": "r²SCAN", "program": "dft", "known_error": "On alloys and other crystals with few anions or none in our tests, it missed measured formation enthalpies by 0.05 eV per atom and volumes by 1.5% on average. Its competing phases and elements may have used any of our builds. Put on one zero, their energies agreed within 0.13 meV per atom in nine of ten, but about one magnetic run in fifty ended in another state."}, "notes": ["A learned potential took the relaxation's first steps, and DFT finished it. No distortion of lower symmetry was looked for, except any that an order of spins or orbitals brings, so the crystal may be unstable against one.", "The hull is built from a list of measured and predicted phases of these elements, in the same method. Most of those were relaxed by a learned potential and then loosely by DFT, which in a few left the potential's cell as it was.", "In our tests the cohesive energies of 22 transition metals missed by 0.4 eV per atom on average, and a compound carries its elements' errors in proportion.", "The states at the Fermi level are averaged over about 0.1 eV.", "A label such as Ru1 counts that element's sites, in the structure's order.", "The formation energy is relative to hcp Mg, hcp Ru and fcc Al.", "Our list of phases has no other structure of this formula, so none was compared."], "values": {"formation_energy_eV_per_atom": -0.686, "energy_above_hull_meV_per_atom": 0, "cohesive_energy_eV_per_atom": 5.25, "band_gap_eV": 0.0, "states_at_fermi_level_per_eV_per_atom": 0.22, "unenhanced_sommerfeld_coefficient_mJ_per_K2_per_mol_of_atoms": 0.52, "density_g_per_cm3": 6.98, "volume_Å3_per_atom": 13.71, "magnetic_order": "none", "dimensions_of_bonding": 3, "is_polar": false, "nearest_neighbours_Å": {"Ru–Al": 2.51, "Mg–Al": 2.75}, "neighbours": {"Mg": "8 Al (4 at 2.75 and 4 at 2.76 Å) and 6 Ru (4 at 2.84 and 2 at 3.08 Å)", "Ru1": "8 Al (4 at 2.51 and 4 at 2.63 Å), 4 Ru at 3.02 Å and 2 Mg at 3.08 Å", "Ru2": "8 Al (2 at 2.52, 2 at 2.54 and 4 at 2.56 Å) and 6 Ru (2 at 3.02, 2 at 3.09 and 2 at 3.10 Å)", "Ru3": "8 Al (2 at 2.57, 2 at 2.61 and 4 at 2.71 Å), 2 Mg at 2.84 Å and 4 Ru (2 at 3.09 and 2 at 3.10 Å)", "Al1": "6 Ru (2 at 2.51, 2 at 2.52 and 2 at 2.57 Å), 1 Al at 2.67 Å and 2 Mg at 2.75 Å", "Al2": "7 Ru at 2.54 to 2.71 Å, 1 Mg at 2.76 Å and 3 Al (2 at 2.83 and 1 at 2.86 Å)"}, "lowest_mixture_of_other_formulas": [{"formula": "RuAl", "space_group": "Pm-3m", "share_of_atoms": 0.5, "formation_energy_eV_per_atom": -0.712, "structure_is_from": "the Materials Project"}, {"formula": "Ru2Al3", "space_group": "I4/mmm", "share_of_atoms": 0.417, "formation_energy_eV_per_atom": -0.766, "structure_is_from": "the Materials Project"}, {"formula": "Mg", "share_of_atoms": 0.083}], "energy_above_that_mixture_meV_per_atom": -11}, "structure": {"cell": {"a": 4.25, "b": 6.166, "c": 12.561}, "sites": [["Mg", "2a", 0, 0, 0], ["Ru", "2d", 0.5, 0, 0.5], ["Ru", "4i", 0, 0, 0.3296], ["Ru", "4j", 0.5, 0, 0.1496], ["Al", "4h", 0, 0.2162, 0.5], ["Al", "8l", 0, 0.2685, 0.1763]], "relaxed_in": "r²SCAN", "before_relaxation": {"source": "a guess, made by putting other elements into another crystal's structure, and relaxing or resizing it with learned potentials", "space_group": "Immm", "cell": {"a": 4.246, "b": 6.184, "c": 12.538}, "sites": [["Mg", "2a", 0, 0, 0], ["Ru", "2d", 0.5, 0, 0.5], ["Ru", "4i", 0, 0, 0.3289], ["Ru", "4j", 0.5, 0, 0.1488], ["Al", "4h", 0, 0.2168, 0.5], ["Al", "8l", 0, 0.268, 0.1755]]}}, "notes_on_the_results": {"notes": ["The relaxed crystal is itself among the listed phases, one built by analogy with a form of NiRu₅Al₆.", "No lower state came from starting with parallel spins."]}, "run_times": {"relaxation_and_ground_state": ["The learned potential PET-MAD, first guess at the structure, which DFT may not use (12 atoms): 12 s on 4 vCPUs (AMD EPYC).", "r²SCAN single point, 5 runs (12 atoms): from 10 s (192 k-points, light settings) to 20 s (192 k-points, spin-polarised, light settings) on 4 vCPUs (AMD EPYC), summing to 74 s.", "r²SCAN relaxation (12 atoms, 243 k-points, 5 steps): 9 s on 16 vCPUs (AMD EPYC).", "r²SCAN single point with band energies (12 atoms, 320 k-points, bands at 210 k-points): 9 s on 16 vCPUs (AMD EPYC).", "Together these used 11 vCPU-minutes."]}}